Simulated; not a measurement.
{"formula": "Li2MgSnCl6", "space_group": "R3", "property": "Mössbauer parameters", "of": {"nucleus": "119Sn"}, "method": {"name": "r²SCAN", "program": "dft", "known_error": "In our tests its isomer shifts missed 27 measured ones by 0.12 mm/s on average, and its splittings were typically a quarter off, and too large for tin(II)."}, "notes": ["The parameters are for atoms at rest. Velocities are for the γ ray of 23.87 keV. The splitting has the sign of eQVzz, for the excited level's tabulated quadrupole moment Q of −132 mb (Stone, IAEA, INDC(NDS)-0833, 2021).", "The isomer shift is against CaSnO₃ or SnO₂, from the density at the nucleus by a straight line that is fitted to the measured shifts of 27 sites. How well it ranks similar crystals hasn't been tested.", "Spin–orbit coupling is left out, which can move the gradients at and beside Sn. In our tests it moved some heavy elements' by next to nothing, and Bi's in Bi₂Se₃ by over half.", "The remaining notes are on the crystal's structure and ground state.", "The gap of a halide in r²SCAN is typically 25 to 35% too narrow, by our tests."], "values": {"sites": {"Sn": {"isomer_shift_mm_per_s": 4.42, "quadrupole_splitting_mm_per_s": -0.11, "Vzz_1e21_V_per_m2": 1.34, "asymmetry": 0, "Vzz_axis": "along c"}}}, "structure": {"cell": {"a": 6.565, "c": 17.994}, "sites": [["Li", "3a", 0, 0, 0], ["Li", "3a", 0, 0, 0.4929], ["Mg", "3a", 0, 0, 0.6898], ["Sn", "3a", 0, 0, 0.1979], ["Cl", "9b", 0.0044, 0.335, 0.7591], ["Cl", "9b", 0.0182, 0.6257, 0.2663]], "relaxed_in": "r²SCAN", "starting_structure": "a calculated one from the Alexandria database"}, "ground_state": {"method": "r²SCAN", "program": "dft", "energy_above_hull_meV_per_atom": 45, "magnetic_order": "none"}, "notes_on_the_results": {"notes": ["By Löwdin's projections, Sn's valence shell holds 1.95 s and 1.27 p electrons, of which the p orbital along the axis of Vzz holds 0.42 electrons, and the two across it 0.43 each on average. These counts move charge from anions to cations, so they compare only between sites with like neighbours, and to about 0.03 electron. In our tests an imbalance of under 0.2 electron followed the gradient poorly. In a few test crystals an s electron was worth about +3.6 mm/s of shift, and a p electron −0.4."]}, "run_times": {"this_property": ["r²SCAN single point with electric field gradients (10 atoms, 6×6×6 k-mesh): 24 s on 4 vCPUs (Intel Xeon).", "r²SCAN single point (10 atoms, 6×6×6 k-mesh): 22 s on 4 vCPUs (Intel Xeon).", "Together these used 3.1 vCPU-minutes."]}}